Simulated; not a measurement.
{"formula": "Ca5Ag2Bi5", "space_group": "C2/m", "property": "electric field gradients and quadrupole couplings", "method": {"name": "r²SCAN+rVV10", "program": "dft", "known_error": "In our tests on 74 crystals, 83 quadrupole couplings of various elements lay typically 10% from the measured ones, and within 25% four times in five, though small ones can be far off."}, "notes": ["The gradients are for atoms at rest. Vzz is the tensor's principal value of largest size. A coupling is the size of eQVzz/h, for the isotope's tabulated quadrupole moment Q (Stone, IAEA, INDC(NDS)-0833, 2021, and for Bi arXiv:2503.19488). A site's number counts its element's sites in the structure's order. The gradients are calculated with harder PAW data than usual, which can change the gradients at elements other than Bi by about a tenth.", "Spin–orbit coupling is left out, which can move the gradients at and beside Bi. In our tests it moved some heavy elements' by next to nothing, and Bi's in Bi₂Se₃ by over half."], "caution": "Some of these results are doubtful; see the notes after them.", "values": {"sites": {"Ca1": {"Vzz_1e21_V_per_m2": -1.96, "asymmetry": 0.53, "isotope": "43Ca", "quadrupole_coupling_size_MHz": 1.94, "highest_NQR_line_MHz": 0.403}, "Ca2": {"Vzz_1e21_V_per_m2": -0.34, "asymmetry": 0.97, "isotope": "43Ca", "quadrupole_coupling_size_MHz": 0.331, "highest_NQR_line_MHz": 0.064}, "Ca3": {"Vzz_1e21_V_per_m2": 1.85, "asymmetry": 0.84, "isotope": "43Ca", "quadrupole_coupling_size_MHz": 1.83, "highest_NQR_line_MHz": 0.362}, "Ag": {"Vzz_1e21_V_per_m2": 5.63, "asymmetry": 0.19}, "Bi1": {"Vzz_1e21_V_per_m2": 100, "asymmetry": 0.53, "Vzz_axis": "at 12° to its shortest bond (to Bi)", "isotope": "209Bi", "quadrupole_coupling_size_MHz": 1021, "highest_NQR_line_MHz": 166}, "Bi2": {"Vzz_1e21_V_per_m2": -41.8, "asymmetry": 0.69, "Vzz_axis": "along c", "isotope": "209Bi", "quadrupole_coupling_size_MHz": 427, "highest_NQR_line_MHz": 68.3}, "Bi3": {"Vzz_1e21_V_per_m2": -36.7, "asymmetry": 0.75, "Vzz_axis": "along b", "isotope": "209Bi", "quadrupole_coupling_size_MHz": 375, "highest_NQR_line_MHz": 59.5}}}, "structure": {"cell": {"a": 16.623, "b": 4.64, "c": 11.731, "beta": 129.34}, "sites": [["Ca", "2a", 0, 0, 0], ["Ca", "4i", 0.1058, 0, 0.4071], ["Ca", "4i", 0.1847, 0, 0.8146], ["Ag", "4i", 0.3675, 0, 0.7927], ["Bi", "2d", 0, 0.5, 0.5], ["Bi", "4i", 0.2581, 0, 0.3293], ["Bi", "4i", 0.4285, 0, 0.1256]], "relaxed_in": "r²SCAN+rVV10", "starting_structure": "a calculated one from the Alexandria database"}, "ground_state": {"method": "r²SCAN+rVV10", "program": "dft", "energy_above_hull_meV_per_atom": 53, "magnetic_order": "none"}, "notes_on_the_results": {"notes": ["By Löwdin's projections, Bi1's p orbital along the axis of Vzz holds 0.84 electrons, and the two across it 1.35 each on average; Bi2's p orbital along the axis of Vzz holds 1.49 electrons, and the two across it 1.29 each on average; Bi3's p orbital along the axis of Vzz holds 1.45 electrons, and the two across it 1.31 each on average. These counts move charge from anions to cations, so they compare only between sites with like neighbours, and to about 0.03 electron. In our tests such counts followed large changes of a gradient, but not always those of about 10%.", "At Ca1, Ca2, Ca3 and Ag, a coarser mesh of k-points may change the gradient by up to a quarter, or by 0.04 × 10²¹ V/m² where it is small.", "Where the asymmetry is near 1, Vzz's sign and axis say little."]}, "run_times": {"this_property": ["r²SCAN+rVV10 single point with electric field gradients, 2 runs (12 atoms, 800 eV cutoff): 27 s (300 k-points) and 3.2 min (648 k-points) on 16 vCPUs.", "r²SCAN+rVV10 single point (12 atoms, 300 k-points): 40 s on 16 vCPUs (Intel Xeon).", "Together these used 70 vCPU-minutes."]}}